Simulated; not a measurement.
{"formula": "CsAuThTe3", "space_group": "Cmcm", "property": "Bader charges", "method": {"name": "r²SCAN+rVV10, with Bader's analysis of the density", "program": "our DFT code", "known_error": "In our tests on over 100 crystals, our DFT code's and VASP's mean charges of an element differed by 0.01 e in the median, and by about 0.3 e at most, in perchlorates, where our DFT code's match a calculation with all the electrons."}, "notes": ["Sites are numbered by element in the order of the structure's list, and are given only where an element's atoms differ by 0.05 e or more.", "A Bader charge is not an oxidation state: in a salt it's usually smaller, and in an alloy it also counts how the atoms share the space.", "Our own script averages the atoms' charges, and gives any maximum of the density on a bond between two like atoms of a non-metal or metalloid to those atoms.", "The values leave out spin–orbit coupling.", "The remaining notes are on the crystal's structure and ground state.", "The gap in r²SCAN+rVV10 is typically 20 to 30% too narrow, by our tests."], "structure": {"cell": {"a": 4.479, "b": 16.741, "c": 11.585}, "sites": [["Cs", "4c", 0, 0.2507, 0.25], ["Au", "4c", 0, 0.535, 0.25], ["Th", "4a", 0, 0, 0], ["Te", "4c", 0, 0.9324, 0.25], ["Te", "8f", 0, 0.3727, 0.5516]], "relaxed_in": "r²SCAN+rVV10", "starting_structure": "a calculated one from the Open Quantum Materials Database"}, "values": {"mean_charges_e": {"Cs": 0.77, "Au": -0.41, "Th": 2.05, "Te": -0.81}, "charges_of_unlike_sites_e": {"Te1": -0.69, "Te2": -0.86}, "mean_basin_volumes_Å3": {"Cs": 38.1, "Au": 26.9, "Th": 23.2, "Te": 43.0}}, "ground_state": {"method": "r²SCAN+rVV10", "program": "our DFT code", "energy_above_hull_meV_per_atom": 0, "magnetic_order": "none"}, "run_times": {"this_property": ["Our DFT code, r²SCAN+rVV10 single point with Bader charges (12 atoms, 120 k-points): 59 s on 4 vCPUs (Intel Xeon)."]}}